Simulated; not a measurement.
{"formula": "SrTeS2", "space_group": "C2/c", "property": "orbital make-up of the electronic states", "method": {"name": "r²SCAN+rVV10, with Löwdin's projections of the states", "program": "our DFT code", "known_error": "In our tests on 61 crystals, our DFT code and VASP agreed within 0.05 eV on a centre and 1 point on a share nine times in ten, but another choice of orbitals often changes a share by 10 to 60% of itself, and typically moves a centre by 0.1 eV, or by 0.3 for an early metal's d and 0.7 for a metal's p."}, "notes": ["Our DFT code projects the states on free atoms' orbitals, made orthogonal by Löwdin's method, and our own script averages over energy, so counts and shares are approximate.", "A shell's centre is the mean energy of the middle 80% of its filled states, over all its element's atoms, and its marks are the means around their 10% and 90% points. Its count includes its share of the bonds, so a formally empty shell has one too.", "Energies are from the valence-band top, and states are counted down to −17 eV. A shell may have gaps between its marks, so its centre is a mean and needn't be a level. Weight in a distant band can pull a mark far out, and the centre too.", "The shares of the highest filled and the lowest empty state are means over any states that are degenerate with them. Those within 0.3 eV can differ, since a flatter band nearby can outweigh that state.", "The rest of the states lies in shells that aren't named, such as most elements' outer s, or in no orbital, as between the atoms. Most metals' empty p shells aren't projected on, so their neighbours' counts and shares take in part of that weight.", "The empty d shell of Sr is projected on for the shares, and not for the counts.", "The d shell of Sr is wide enough to take in part of the neighbours' states, so its weight in the filled states can be too high.", "These states are calculated without spin–orbit coupling, which would split Te 5p.", "The remaining notes are on the crystal's structure and ground state.", "Without spin–orbit coupling, a narrow gap in r²SCAN+rVV10 of a compound of Sb, Te, Hg or Tl can be too wide as well as too narrow."], "values": {"filled_shells": {"Te 5s": {"electrons_per_atom": 1.8, "centre_eV": -11.22, "lower_mark_eV": -14.1, "upper_mark_eV": -6.7}, "Te 5p": {"electrons_per_atom": 3.8, "centre_eV": -2.97, "lower_mark_eV": null, "upper_mark_eV": -0.2}, "S 3p": {"electrons_per_atom": 4.9, "centre_eV": -2.66, "lower_mark_eV": -4.9, "upper_mark_eV": -1.1}}, "shares_within_0.3_eV_of_the_valence_band_top_percent": {"Te 5p": 52, "S 3p": 38, "Sr 4d": 5, "the rest": 4}, "shares_within_0.3_eV_of_the_conduction_band_bottom_percent": {"Te 5p": 41, "S 3p": 27, "Sr 4d": 13, "Te 5s": 8, "the rest": 11}, "shares_of_the_highest_filled_state_percent": {"Te 5p": 53, "S 3p": 40, "Sr 4d": 3, "Te 5s": 1, "the rest": 4}, "shares_of_the_lowest_empty_state_percent": {"Te 5p": 37, "S 3p": 23, "Sr 4d": 16, "Te 5s": 13, "the rest": 12}}, "structure": {"cell": {"a": 8.267, "b": 7.835, "c": 7.735, "beta": 116.31}, "sites": [["Sr", "4e", 0, 0.1553, 0.25], ["Te", "4e", 0, 0.6555, 0.25], ["S", "8f", 0.2536, 0.0473, 0.6568]], "relaxed_in": "r²SCAN+rVV10", "starting_structure": "a calculated one from the Alexandria database"}, "ground_state": {"method": "r²SCAN+rVV10", "program": "our DFT code", "energy_above_hull_meV_per_atom": 67, "magnetic_order": "none"}, "notes_on_the_results": {"notes": ["Part of Te 5p lies far down, among the s bands, which pull its lower mark down to −7.6 eV, so that isn't given as a value."]}, "run_times": {"this_property": ["Our DFT code, r²SCAN+rVV10 single point with density of states, 2 runs (8 atoms, 180 k-points, 968-point k-mesh for the density of states): 22 to 29 s each on 16 vCPUs (AMD EPYC).", "Of these, the runs added for the analysis of the shells (methods run: r²SCAN+rVV10) used 7.7 vCPU-minutes.", "Of these, the runs added for the analysis of the band edges (methods run: r²SCAN+rVV10) used 5.9 vCPU-minutes.", "A calculation may also rest on runs that weren't added for it."]}}